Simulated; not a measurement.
{"formula": "AgAlSe2", "space_group": "P-4m2", "property": "relaxed structure and formation energy", "method": {"name": "r²SCAN+rVV10", "program": "dft", "known_error": "On compounds with a large volume per atom in our tests, it missed measured formation enthalpies by 0.06 eV per atom and volumes by 1.7% on average. Its competing phases and elements may have used any of our builds. Put on one zero, their energies agreed within 0.13 meV per atom in nine of ten, but about one magnetic run in fifty ended in another state."}, "notes": ["A learned potential took the relaxation's first steps, and DFT finished it. No distortion of lower symmetry was looked for, except any that an order of spins or orbitals brings, so the crystal may be unstable against one.", "The hull is built from a list of measured and predicted phases of these elements, in the same method. Most of those were relaxed by a learned potential and then loosely by DFT, which in a few left the potential's cell as it was.", "In our tests the cohesive energies of 22 transition metals missed by 0.4 eV per atom on average, and a compound carries its elements' errors in proportion.", "The formation energy is relative to fcc Ag, fcc Al and trigonal Se.", "r²SCAN+rVV10 puts Cu's and Ag's filled d levels too high, so such a compound's gap is typically 0.6 to 1.1 eV too narrow, and can close."], "structure": {"cell": {"a": 3.921, "c": 6.309}, "sites": [["Ag", "1a", 0, 0, 0], ["Al", "1c", 0.5, 0.5, 0.5], ["Se", "2g", 0, 0.5, 0.2788]], "relaxed_in": "r²SCAN+rVV10", "before_relaxation": {"source": "a calculated one from the Alexandria database", "space_group": "P-4m2", "cell": {"a": 3.987, "c": 6.363}, "sites": [["Ag", "1a", 0, 0, 0], ["Al", "1c", 0.5, 0.5, 0.5], ["Se", "2g", 0, 0.5, 0.2787]]}}, "values": {"formation_energy_eV_per_atom": -0.676, "energy_above_hull_meV_per_atom": 36, "cohesive_energy_eV_per_atom": 3.76, "band_gap_eV": 1.31, "gap_is_direct": true, "least_direct_gap_eV": 1.31, "density_g_per_cm3": 5.01, "volume_Å3_per_atom": 24.24, "magnetic_order": "none", "dimensions_of_bonding": 3, "is_polar": false, "nearest_neighbours_Å": {"Al–Se": 2.41, "Ag–Se": 2.63}, "neighbours": {"Ag": "4 Se at 2.63 Å [AgSe₄ tetrahedron, angles 96 to 116°]", "Al": "4 Se at 2.41 Å [AlSe₄ tetrahedron]", "Se": "2 Al at 2.41 Å and 2 Ag at 2.63 Å"}, "shortest_distances_of_other_pairs_Å": {"Ag–Ag": 3.92, "Al–Al": 3.92}, "lowest_mixture_of_other_formulas": [{"formula": "AgAl5Se8", "space_group": "C2", "share_of_atoms": 0.636, "formation_energy_eV_per_atom": -0.904, "structure_is_by_analogy": true}, {"formula": "Ag9AlSe6", "space_group": "P2_13", "share_of_atoms": 0.364, "formation_energy_eV_per_atom": -0.27, "structure_is_from": "the Materials Project"}], "energy_above_that_mixture_meV_per_atom": -2}, "measured": ["Measured on AgAlSe2 (chalcopyrite, I-42d): band gap 2.55 eV.", "Measured on AgAlSe2 (I-42d): band gap 2.7 eV (powder, diffuse reflectance).", "Measured on AgAlSe2 (I-42d): band gap 2.55 eV.", "Measured on AgAlSe2 (I-42d): band gap 2.5 eV.", "Measured on AgAlSe2 (chalcopyrite, I-42d): density 5.07 g/cm³ (X-ray).", "Measured on AlAgSe2 (I-42d): volume 23.83 Å³/atom (diffraction)."], "notes_on_the_results": {"notes": ["Through its 4 Se, Ag shares corners with 4 Ag (Ag–Se–Ag 96°) and 8 Al. Through its 4 Se, Al shares corners with 8 Ag and 4 Al (Al–Se–Al 109°).", "The crystal lies 36 meV per atom above another structure of this formula, a measured one (COD 1509160) in space group I-42d. That structure has a formation energy of −0.712 eV per atom and 24.2 Å³ per atom, and is listed with 8 atoms in its primitive cell. On its own mesh of k-points, that structure's gap is 1.8 eV in r²SCAN+rVV10.", "No moments survive from a start with parallel spins.", "The band gap is direct, at Γ."]}, "run_times": {"relaxation_and_ground_state": ["The learned potential PET-MAD, first guess at the structure, which DFT may not use (4 atoms): 9 s on 4 vCPUs (AMD EPYC).", "r²SCAN+rVV10 single point, 2 runs (4 atoms): 8 s (96 k-points, spin-polarised) and 8 s (384 k-points) on 4 vCPUs (AMD EPYC).", "r²SCAN+rVV10 relaxation (4 atoms, 96 k-points, 5 steps): 10 s on 4 vCPUs (AMD EPYC).", "r²SCAN+rVV10 single point with band energies, 2 runs (4 atoms, 96 k-points): 5 s (bands at 3 k-points) and 8 s (bands at 65 k-points) on 4 vCPUs (AMD EPYC).", "Together these used 3.2 vCPU-minutes."]}}